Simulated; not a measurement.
{"title": "The residual resistivity of Rh (fcc) with Mo on sites of Rh, 2.9 for each 100 of all its sites", "composition, at.%": {"Rh": 97.1, "Mo": 2.9}, "the perfect crystal": "Rh (fcc), Fm-3m (225)", "series": ["The residual resistivity of Rh (fcc) with Mo on sites of Rh", "The residual resistivity of Rh (fcc) with defects, about 3 for each 100 of all the crystal's sites", "The residual resistivity of metals with Mo on sites of the host, about 3 for each 100 of all the crystal's sites"], "method": "The Kubo–Greenwood formula, summed by our own script on the levels and velocities of plane-wave PAW DFT in VASP 6.6.1, in r²SCAN, PBEsol and LDA, all on structures that PBEsol relaxed at 400 eV on 2×2×2 k-points. Each method has one self-consistent run on each cell, on 8 other inequivalent k-points, at 400 eV, with a Gaussian smearing of 0.1 eV and the PBE PAW datasets Mo and Rh. The runs have no spin, and no moments were tried. A periodic cell conducts perfectly by itself, so each one's conductivity, as a mean over directions, was summed with an added scattering rate η of 0.1 to 0.5 eV (a Lorentzian's half width), and fitted to 1/(ρ + aη) + cη. The result is the cells' mean ρ, and the extrapolation is our own. The atoms are at rest, so it leaves out phonons, as well as grain boundaries, surfaces, spin–orbit coupling and localisation beyond the cell.", "structures found by": "Three supercells of different shapes each had 208 Rh sites. In each, 6 random Rh atoms were replaced by Mo. Each cell was shaken and relaxed on the learned potential PET-MAD, and PBEsol then relaxed its atoms and its cell. The disorder is frozen in, and wasn't annealed. We didn't calculate whether the crystal would hold so much, or would hold it in this form, so a real film may instead have other defects, clusters or a second phase.", "our tests": "We compared about 680 of our results with about 3 defects for each 100 sites, in PBEsol, with the dilute limit by another method and program, which they needn't match exactly. In hosts with ample carriers, about 530 defects with no spin gave a median of 0.99 times that limit, with four fifths between 0.78 and 1.22 times, and all between 0.3 and 2.5. Another 70 weak scatterers, whose limit is under 5 µΩ·cm, gave 0.8 to 2.3 times, and 34 that were run with spin 0.2 to 1.9. In semimetals and other hosts with few carriers, 46 gave 0.1 to 3.3 times. That leaves out the cases that we call unresolved and ten whose guests lay in another place, and no larger amount was compared. The functionals share these errors, so their spread is no bound on them.", "lab check": "This method narrowly passed its lab check on crystals. r²SCAN (or PBEsol, for three with moments) was off by a factor of 1.32 on average, where our limit for passing is 1.35, against the measured residual resistivities of 21 crystals with 2 to 26% of vacancies or solutes. It gave 0.6 to 1.3 times the measured value, but 3.5 times for one nitride whose perfect crystal is unstable. It put in the right order all ten pairs that differ only in amount, and whose measured values differ by over 20%. None had interstitials or exchanged atoms, and none was of NiAl, TiN, Ru, Mo, Rh or Ir.", "results": {"r²SCAN": {"the residual resistivity, in µΩ·cm": 6.3, "the same from each cell alone, µΩ·cm": [6.0, 6.3, 6.7], "the same from η of 0.2 to 0.6 eV, µΩ·cm": 6.9, "the same for the perfect crystal, which should give zero, µΩ·cm": 0.3, "states at the Fermi level, per eV and atom": 1.1, "the perfect crystal's states there": 1.1}, "PBEsol": {"the residual resistivity, in µΩ·cm": 6.1, "the same from each cell alone, µΩ·cm": [5.8, 6.0, 6.5], "the same from η of 0.2 to 0.6 eV, µΩ·cm": 6.8, "the same for the perfect crystal, which should give zero, µΩ·cm": 0.3, "states at the Fermi level, per eV and atom": 1.2, "the perfect crystal's states there": 1.2}, "LDA": {"the residual resistivity, in µΩ·cm": 6.1, "the same from each cell alone, µΩ·cm": [5.8, 5.9, 6.4], "the same from η of 0.2 to 0.6 eV, µΩ·cm": 6.7, "the same for the perfect crystal, which should give zero, µΩ·cm": 0.3, "states at the Fermi level, per eV and atom": 1.2, "the perfect crystal's states there": 1.2}}, "the methods' range, as % of their mean": 3, "the resistivity over the number of defects for each 100 of all the sites, µΩ·cm": {"r²SCAN": 2.2, "PBEsol": 2.1, "LDA": 2.1}, "each element's rough share of the states at the Fermi level within the atoms' spheres, in r²SCAN, %": {"Rh": 98, "Mo": 2}, "the relaxed cells, in PBEsol": {"density, g/cm³": 12.6, "the perfect crystal's density, g/cm³": 12.7, "swelling over the perfect crystal with as many sites, % by volume (unsure by 0.5 points or more)": 0.4, "the largest principal strain of any cell against the perfect crystal, at equal volumes, % (unsure by up to 2 points)": 0.1, "rms move of the atoms from their sites, Å": 0.02, "shortest and typical distance from an atom of the first element to the nearest of the second, Å": {"Mo–Mo": [2.8, 4.16], "Mo–Rh": [2.59, 2.63], "Rh–Rh": [2.63, 2.66]}}, "the first cell": {"vectors, Å": [[3.782, -9.445, 9.45], [3.779, -7.561, -11.344], [13.226, 5.665, 0.003]], "atoms, Å": [["Mo", 15.11, -0.01, -3.79], ["Mo", 11.34, -7.54, 7.54], ["Mo", 3.77, -1.95, -1.93], ["Mo", 11.36, 1.89, 1.92], ["Mo", 3.78, 0.1, 0.0], ["Mo", 3.78, -1.94, 1.93], ["Rh", 16.99, -3.79, -9.44], ["Rh", 17.0, -5.68, -7.57], ["Rh", 17.0, -7.56, -5.68], ["Rh", 15.12, -11.34, -3.78], ["Rh", 17.01, -9.45, -3.78], ["Rh", 18.89, -7.56, -3.78], ["Rh", 15.14, -13.21, -1.9], ["Rh", 17.02, -11.34, -1.89], ["Rh", 18.9, -9.45, -1.88], ["Rh", 11.35, -5.66, -9.45], ["Rh", 13.23, -3.79, -9.45], ["Rh", 15.12, -1.9, -9.45], ["Rh", 9.45, -9.45, -7.57], ["Rh", 11.35, -7.56, -7.55], ["Rh", 13.23, -5.67, -7.57], ["Rh", 15.12, -3.8, -7.57], ["Rh", 9.45, -11.34, -5.68], ["Rh", 11.36, -9.45, -5.66], ["Rh", 13.23, -7.56, -5.67], ["Rh", 15.12, -5.67, -5.67], ["Rh", 16.99, -3.78, -5.65], ["Rh", 9.45, -13.23, -3.78], ["Rh", 11.32, -11.32, -3.78], ["Rh", 13.23, -9.45, -3.78], ["Rh", 15.11, -7.56, -3.79], ["Rh", 17.01, -5.68, -3.78], ["Rh", 9.44, -15.12, -1.89], ["Rh", 11.34, -13.22, -1.9], ["Rh", 13.23, -11.34, -1.89], ["Rh", 15.11, -9.45, -1.89], ["Rh", 17.0, -7.56, -1.89], ["Rh", 15.1, -11.31, 0.01], ["Rh", 17.01, -9.45, 0.0], ["Rh", 18.89, -7.56, 0.01], ["Rh", 5.71, -7.56, -9.46], ["Rh", 7.55, -5.67, -9.45], ["Rh", 9.45, -3.78, -9.45], ["Rh", 5.66, -9.45, -7.57], ["Rh", 7.56, -7.58, -7.57], ["Rh", 9.45, -5.67, -7.56], ["Rh", 11.34, -3.78, -7.56], ["Rh", 13.23, -1.89, -7.56], ["Rh", 15.11, -0.01, -7.56], ["Rh", 5.68, -11.34, -5.66], ["Rh", 7.56, -9.45, -5.68], ["Rh", 9.45, -7.56, -5.68], ["Rh", 11.32, -5.67, -5.66], ["Rh", 13.23, -3.78, -5.68], ["Rh", 15.11, -1.87, -5.65], ["Rh", 7.56, -11.34, -3.79], ["Rh", 9.45, -9.45, -3.79], ["Rh", 11.34, -7.56, -3.78], ["Rh", 13.23, -5.67, -3.79], ["Rh", 15.12, -3.78, -3.78], ["Rh", 7.54, -13.2, -1.89], ["Rh", 9.45, -11.34, -1.89], ["Rh", 11.34, -9.45, -1.89], ["Rh", 13.23, -7.56, -1.89], ["Rh", 15.12, -5.67, -1.89], ["Rh", 17.01, -3.78, -1.89], ["Rh", 7.55, -15.1, 0.0], ["Rh", 9.45, -13.22, 0.0], ["Rh", 11.34, -11.34, 0.0], ["Rh", 13.22, -9.44, 0.0], ["Rh", 15.12, -7.56, 0.0], ["Rh", 17.01, -5.67, 0.0], ["Rh", 13.23, -11.34, 1.89], ["Rh", 15.1, -9.44, 1.88], ["Rh", 17.01, -7.56, 1.89], ["Rh", 3.77, -7.56, -7.55], ["Rh", 5.69, -5.68, -7.58], ["Rh", 7.56, -3.77, -7.55], ["Rh", 5.67, -7.56, -5.68], ["Rh", 7.55, -5.66, -5.66], ["Rh", 9.45, -3.78, -5.67], ["Rh", 11.34, -1.89, -5.67], ["Rh", 13.23, 0.0, -5.66], ["Rh", 5.68, -9.47, -3.79], ["Rh", 7.56, -7.56, -3.79], ["Rh", 9.45, -5.68, -3.78], ["Rh", 11.32, -3.8, -3.78], ["Rh", 13.24, -1.89, -3.79], ["Rh", 5.66, -11.33, -1.89], ["Rh", 7.56, -9.45, -1.89], ["Rh", 9.45, -7.56, -1.89], ["Rh", 11.34, -5.67, -1.89], ["Rh", 13.24, -3.78, -1.89], ["Rh", 15.11, -1.88, -1.9], ["Rh", 7.56, -11.33, 0.0], ["Rh", 9.45, -9.45, 0.0], ["Rh", 11.34, -7.56, 0.0], ["Rh", 13.23, -5.67, 0.0], ["Rh", 15.12, -3.8, 0.01], ["Rh", 7.56, -13.23, 1.89], ["Rh", 9.44, -11.34, 1.89], ["Rh", 11.34, -9.44, 1.89], ["Rh", 13.22, -7.56, 1.89], ["Rh", 15.12, -5.67, 1.89], ["Rh", 17.01, -3.78, 1.89], ["Rh", 13.24, -9.44, 3.78], ["Rh", 15.13, -7.56, 3.76], ["Rh", 16.99, -5.67, 3.76], ["Rh", 3.78, -5.68, -5.68], ["Rh", 5.66, -3.78, -5.67], ["Rh", 7.57, -1.9, -5.7], ["Rh", 3.78, -7.55, -3.78], ["Rh", 5.67, -5.67, -3.78], ["Rh", 7.55, -3.77, -3.78], ["Rh", 9.45, -1.89, -3.78], ["Rh", 11.33, 0.0, -3.78], ["Rh", 13.23, 1.88, -3.77], ["Rh", 5.67, -7.56, -1.89], ["Rh", 7.57, -5.69, -1.89], ["Rh", 9.44, -3.78, -1.89], ["Rh", 11.35, -1.93, -1.91], ["Rh", 13.21, -0.02, -1.9], ["Rh", 5.67, -9.44, -0.01], ["Rh", 7.57, -7.56, 0.0], ["Rh", 9.45, -5.67, 0.0], ["Rh", 11.34, -3.78, 0.0], ["Rh", 13.23, -1.89, 0.0], ["Rh", 15.11, 0.0, 0.0], ["Rh", 5.67, -11.31, 1.88], ["Rh", 7.56, -9.44, 1.89], ["Rh", 9.46, -7.56, 1.89], ["Rh", 11.34, -5.67, 1.89], ["Rh", 13.23, -3.78, 1.89], ["Rh", 15.13, -1.91, 1.88], ["Rh", 7.56, -11.33, 3.78], ["Rh", 9.45, -9.44, 3.78], ["Rh", 11.34, -7.56, 3.78], ["Rh", 13.23, -5.67, 3.79], ["Rh", 15.11, -3.78, 3.78], ["Rh", 13.23, -7.56, 5.68], ["Rh", 15.1, -5.65, 5.67], ["Rh", 17.0, -3.78, 5.65], ["Rh", 15.12, 1.88, -5.66], ["Rh", 3.78, -3.78, -3.78], ["Rh", 5.68, -1.87, -3.77], ["Rh", 7.57, 0.01, -3.79], ["Rh", 3.77, -5.68, -1.91], ["Rh", 5.67, -3.77, -1.88], ["Rh", 7.57, -1.89, -1.9], ["Rh", 9.44, 0.01, -1.88], ["Rh", 11.34, 1.88, -1.89], ["Rh", 13.21, 3.78, -1.9], ["Rh", 3.78, -7.55, -0.01], ["Rh", 5.69, -5.67, 0.01], ["Rh", 7.57, -3.79, 0.0], ["Rh", 9.44, -1.89, 0.0], ["Rh", 11.31, 0.0, 0.03], ["Rh", 13.21, 1.87, 0.0], ["Rh", 5.67, -7.56, 1.88], ["Rh", 7.58, -5.68, 1.89], ["Rh", 9.45, -3.78, 1.89], ["Rh", 11.33, -1.89, 1.89], ["Rh", 13.2, -0.01, 1.89], ["Rh", 5.67, -9.45, 3.78], ["Rh", 7.55, -7.55, 3.76], ["Rh", 9.45, -5.67, 3.78], ["Rh", 11.34, -3.76, 3.77], ["Rh", 13.23, -1.89, 3.78], ["Rh", 15.11, 0.0, 3.78], ["Rh", 5.67, -11.33, 5.68], ["Rh", 7.56, -9.46, 5.68], ["Rh", 9.46, -7.56, 5.68], ["Rh", 11.34, -5.68, 5.68], ["Rh", 13.22, -3.78, 5.67], ["Rh", 15.11, -1.88, 5.66], ["Rh", 13.22, -5.68, 7.56], ["Rh", 15.14, -3.74, 7.55], ["Rh", 1.9, -3.78, -1.9], ["Rh", 5.66, -0.01, -1.88], ["Rh", 3.77, -3.76, -0.01], ["Rh", 5.62, -1.88, 0.0], ["Rh", 7.55, 0.0, 0.0], ["Rh", 9.44, 1.89, 0.0], ["Rh", 11.35, 3.76, 0.01], ["Rh", 3.78, -5.68, 1.9], ["Rh", 5.66, -3.77, 1.88], ["Rh", 7.55, -1.92, 1.91], ["Rh", 9.44, 0.01, 1.89], ["Rh", 3.78, -7.55, 3.78], ["Rh", 5.67, -5.67, 3.78], ["Rh", 7.56, -3.78, 3.78], ["Rh", 9.45, -1.89, 3.79], ["Rh", 11.33, 0.01, 3.77], ["Rh", 5.68, -7.56, 5.67], ["Rh", 7.56, -5.66, 5.66], ["Rh", 9.45, -3.79, 5.67], ["Rh", 11.34, -1.91, 5.68], ["Rh", 5.7, -9.46, 7.57], ["Rh", 7.56, -7.56, 7.57], ["Rh", 9.46, -5.68, 7.56], ["Rh", 1.94, -1.86, 0.01], ["Rh", 5.69, 1.89, 0.0], ["Rh", 1.89, -3.77, 1.88], ["Rh", 5.65, -0.01, 1.88], ["Rh", 3.77, -3.77, 3.77], ["Rh", 3.78, -5.68, 5.68], ["Rh", 3.78, -7.54, 7.57], ["Rh", 0.0, -0.01, 0.0]]}, "run_times": ["relaxations with the learned potential PET-MAD, and not DFT, 4 runs (208 atoms): 21 to 40 s each on 4 vCPUs (AMD EPYC, Intel Xeon).", "PBEsol relaxation, in VASP, 4 runs (208 atoms): 1,520 to 4,217 s each on 32 vCPUs (AMD EPYC, Intel Xeon).", "r²SCAN single point with optical matrix elements, in VASP, 6 runs (208 atoms): 2,583 to 9,159 s each on 32 vCPUs (AMD EPYC, Intel Xeon).", "PBEsol single point with optical matrix elements, in VASP, 6 runs (208 atoms): 1,540 to 4,723 s each on 32 vCPUs (AMD EPYC, Intel Xeon).", "LDA single point with optical matrix elements, in VASP, 6 runs (208 atoms): 1,987 to 3,843 s each on 32 vCPUs (AMD EPYC, Intel Xeon)."]}